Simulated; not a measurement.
{"material": "amorphous In₉₀Si₁₀ oxide", "nominal_atomic_percent": {"In": 35.29, "O": 60.78, "Si": 3.92}, "how_its_cells_were_made": "The learned potential PET-MAD-S 1.6 cooled 6 melts of about 102 atoms (starting temperature 3300 to 3700 K) at 74 to 220 K/ps, with its pressure corrected to DFT's, to 45% of their starting temperature, and then to 300 K in a few ps. VASP, in r²SCAN+rVV10 without spin, then relaxed each glass's atoms and volume at 0 K. Springs kept the hot anions from pairing. So fast a quench leaves more disorder than a real glass has, and the composition may really crystallise or unmix.", "cell": "Number 6 of 6. One cell's values scatter about the glass's.", "atoms_in_the_cell": {"In": 36, "O": 62, "Si": 4}, "structure": {"method": "A learned potential's quench, last relaxed in r²SCAN+rVV10 by our DFT code.", "cubic_cell_side_angstrom": 11.053, "positions_angstrom": {"In": [[8.8, 0.91, 5.61], [6.02, 2.62, 4.18], [10.43, 7.48, 5.67], [2.21, 5.37, 6.23], [10.9, 10.43, 2.84], [0.51, 2.28, 0.8], [3.43, 3.48, 1.67], [6.58, 3.95, 0.0], [1.18, 10.65, 6.03], [8.78, 4.22, 6.05], [8.05, 8.99, 3.51], [6.85, 7.7, 0.82], [3.06, 8.99, 0.64], [8.94, 9.9, 7.88], [0.32, 2.56, 7.88], [3.45, 3.63, 8.78], [6.23, 1.56, 7.92], [0.41, 2.54, 4.55], [8.65, 2.08, 2.58], [3.32, 2.54, 5.6], [7.06, 7.8, 6.32], [8.77, 6.8, 8.93], [4.23, 1.03, 10.71], [5.31, 10.53, 5.48], [2.54, 8.56, 4.12], [8.43, 0.53, 10.78], [0.18, 5.2, 3.11], [5.5, 9.5, 9.15], [5.96, 4.86, 7.09], [0.96, 5.3, 11.01], [6.3, 5.46, 2.95], [10.36, 7.97, 0.47], [4.3, 6.22, 10.29], [0.99, 7.77, 8.54], [3.01, 0.47, 2.89], [1.07, 10.7, 9.58]], "O": [[10.81, 6.22, 1.42], [5.34, 4.7, 9.18], [10.49, 3.75, 10.8], [1.93, 9.78, 2.25], [10.27, 0.05, 6.78], [8.05, 2.56, 4.59], [8.77, 8.62, 5.42], [10.05, 0.91, 1.24], [9.77, 8.9, 2.21], [2.89, 4.6, 10.53], [7.21, 3.21, 7.24], [5.06, 8.2, 10.72], [7.02, 3.59, 2.21], [2.75, 6.81, 0.77], [8.23, 5.09, 10.08], [5.35, 6.86, 7.15], [7.5, 7.07, 2.71], [10.4, 3.17, 2.87], [1.91, 6.57, 3.37], [5.14, 1.55, 5.96], [6.2, 8.85, 4.76], [9.79, 10.64, 9.63], [10.03, 5.55, 4.82], [0.79, 6.61, 6.82], [3.2, 7.24, 8.55], [1.84, 4.0, 4.71], [9.04, 0.08, 3.71], [10.15, 2.64, 6.09], [1.68, 1.6, 6.42], [6.22, 4.66, 4.88], [6.86, 9.58, 1.84], [3.94, 2.36, 3.52], [7.2, 1.02, 1.34], [4.66, 10.96, 1.51], [1.5, 9.69, 7.83], [1.45, 4.06, 1.68], [7.31, 0.04, 6.84], [2.49, 1.54, 1.09], [4.3, 1.78, 8.72], [6.42, 0.25, 9.71], [0.58, 9.07, 4.75], [6.12, 0.46, 3.63], [8.46, 7.99, 10.66], [3.97, 4.22, 6.68], [4.0, 7.95, 2.65], [9.72, 3.82, 8.3], [3.37, 10.31, 10.09], [0.98, 1.67, 9.68], [4.92, 2.8, 0.41], [1.64, 4.14, 7.94], [1.05, 8.89, 10.63], [4.12, 5.24, 2.63], [4.53, 9.32, 7.29], [5.88, 5.82, 0.71], [3.18, 7.42, 5.84], [7.27, 8.6, 8.28], [7.95, 5.97, 7.03], [8.15, 2.59, 10.24], [1.06, 0.75, 3.84], [10.89, 6.56, 9.78], [3.29, 10.46, 4.79], [9.98, 8.1, 7.79]], "Si": [[9.2, 3.81, 9.81], [3.99, 7.76, 7.19], [3.2, 6.56, 2.36], [6.18, 11.02, 2.08]]}}, "density": {"method": "The volume that VASP's r²SCAN+rVV10 gave after the learned potential's quench.", "known_error": "It was 4% from the measured density (root mean square) in 45 oxide glasses and dense films.", "g_per_cm3": 6.44}, "thermal_conductivity": {"method": "Calculated by the harmonic theory of Allen and Feldman, in r²SCAN+rVV10 without spin, by our plane-wave PAW DFT code. That relaxed the cell's atoms again at its volume, to 0.003 eV/Å, and found its force constants by perturbation theory, at 500 eV and Γ. They were interpolated to 4×4×4 wavevectors, with the long-ranged forces of the Born charges. A mode's diffusivity sums its couplings to the others by the heat flux, and we gave that sum's delta function a Gaussian's standard deviation of 1 meV, which is four spacings of the lower half of the modes. The modes have Bose–Einstein statistics, and the structure is frozen at every temperature. Anharmonicity, the long free paths of sound waves, any electrons' heat and a film's interfaces are left out.", "known_error": "It usually reads low, and it failed its check on films. For about 55 bulk oxide glasses at room temperature, it gave a median 0.8 of the measured value, and 0.65 to 1.1 for eight in ten. About a quarter of those were measured as diffusivities, which we multiplied by our own heat capacities. For 19 oxide and nitride films the median was 0.8 too, but that range was 0.5 to 1.6, and it predicted the changes between one laboratory's films no better than assuming none. In–Zn and In–Ga–Zn oxides read 0.45 to 0.75, and no oxide of Hf or Zr could be checked. Other temperatures are nearly unchecked, and the cold values can be much lower still, as Si₃N₄'s was at 100 K.", "at_300_k_w_per_m_k": 0.708, "along_x_y_and_z_at_300_k_w_per_m_k": [0.711, 0.728, 0.684], "by_temperature_w_per_m_k": {"100 K": 0.413, "150 K": 0.534, "200 K": 0.616, "250 K": 0.67, "300 K": 0.708, "400 K": 0.753, "500 K": 0.777, "600 K": 0.791}}, "dielectric_response": {"method": "Perturbation theory in r²SCAN+rVV10 by our DFT code, on a shifted 2×2×2 mesh, with the ions' part from the harmonic modes at Γ. One soft mode can dominate that part in a cell.", "known_error": "These weren't themselves checked against measurements. In 356 oxide cells both constants were a median 2% above those of a method in VASP, whose static constant erred by about 25% against measured oxides. That one was 1.6 to 1.8 times too high for five of nine films with much La or Zr, and only 0.4 to 0.6 of the four highest measured constants, those of Nb₂O₅, SrTa₂O₆, LaLuO₃ and a bismuth borate.", "electronic_dielectric_constant": 4.24, "static_dielectric_constant": 16.1, "mean_born_charges_e": {"In": 3.24, "O": -2.09, "Si": 3.2}}, "notes_on_the_results": {"remarks": ["2 of the 6 melts showed Bragg peaks at first, and ended amorphous only when cooled again, faster."]}, "run_times": ["r²SCAN+rVV10 relaxation, perturbation theory with a field and Allen–Feldman sums in our DFT code (102 atoms): 656 s on 16 vCPUs (AMD EPYC)."]}